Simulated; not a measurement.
{"material": "amorphous Al₀.₆Ti₀.₄O₁.₇ on GaSb", "family": "amorphous insulators on silicon, germanium and other cubic channels", "design": {"channel": "GaSb", "host": "Al", "guest": "Ti", "share": 0.4, "nitrogen": 0}, "what": "one cell of amorphous Al₀.₆Ti₀.₄O₁.₇", "formula": "Al26Ti17O73", "method": "Quenched from the melt with the learned potential PET-MAD, which also gave the vibrations, and relaxed with its cell in r²SCAN (our DFT code). The gap with vibrations is from one snapshot, so its difference from the gap at rest is noisy. A gap is at Γ. It passes over one filled level for every 20 anions, and up to as many empty ones that are spread over fewer than ten atoms. The optical permittivity is from r²SCAN in VASP.", "check_against_measurements": {"summary": "This method failed its check, against internal photoemission from one group on 12 channels and photoemission from seven groups on silicon. Between channels, a change in the insulator's conduction edge over the channel's valence edge was 0.68 eV off (root mean square), where 0.5 was allowed and predicting no change gives 0.70. A change of insulator was 0.69 eV off for electrons, against 0.64, and 0.87 for holes, against 0.92. Without silica, both were about twice as far off as predicting no change. Against internal photoemission, the conduction edges of insulators other than silica lay 0.5 eV too low on silicon, on average, and 0.5 eV too high on germanium. Barriers for holes were 0.7 eV too high on average, and Al₂O₃'s and HfO₂'s on silicon 0.9 to 2.3 eV too high. Nine of the alloy channels weren't compared, SiGe among them. The channel's gap, which the barrier for electrons subtracts, is unchecked, as are the density, the permittivity and the bonds.", "properties": {}}, "caveats": ["By our own rule, a cell is partly crystallised if its cations' strongest Bragg peak is over half a perfect crystal's. Glassy ones have 0.15 to 0.4 of it, and some lie between.", "The hybrid's gaps of these glasses can miss those of real films by about 2 eV either way. Silica's is 9.9 eV against a measured 8.9 (Afanas'ev and Stesmans, 2000)."], "quench_ps": 14.1, "partly_crystallised": false, "density_g_cm3": 3.168, "optical_permittivity_zz": 3.46, "gap_ev": {"r2scan": 3.778, "hse06": 5.092, "dielectric_dependent_pbe0": 6.27, "dielectric_dependent_pbe0_with_vibrations": 5.916}, "cations": {"Al": {"anions_around": 4.577, "median_bond_angstrom": 1.799}, "Ti": {"anions_around": 5.118, "median_bond_angstrom": 1.912}}, "largest_force_left_ev_angstrom": 0.024, "structure_from_learned_potential": {"lattice_angstrom": [[11.324, 0.0, 0.0], [0.0, 11.324, 0.0], [0.0, 0.0, 11.324]], "sites_fractional": [["O", 0.2144, 0.9942, 0.3399], ["O", 0.7308, 0.5581, 0.1985], ["O", 0.1875, 0.6092, 0.5391], ["O", 0.1589, 0.878, 0.8469], ["O", 0.878, 0.1624, 0.42], ["O", 0.5513, 0.8087, 0.4921], ["O", 0.9608, 0.9983, 0.7529], ["Ti", 0.0877, 0.626, 0.184], ["O", 0.7433, 0.7238, 0.5688], ["O", 0.0851, 0.3764, 0.5051], ["O", 0.5472, 0.0565, 0.1251], ["O", 0.1705, 0.7617, 0.2017], ["O", 0.3513, 0.2357, 0.0553], ["O", 0.7043, 0.9461, 0.849], ["Al", 0.9652, 0.15, 0.8112], ["O", 0.447, 0.6211, 0.5738], ["Ti", 0.6, 0.6571, 0.6134], ["Al", 0.8353, 0.5163, 0.5763], ["O", 0.965, 0.9746, 0.2716], ["O", 0.3695, 0.6398, 0.28], ["O", 0.0305, 0.2343, 0.704], ["Ti", 0.4139, 0.8317, 0.5877], ["Ti", 0.1098, 0.8951, 0.2781], ["Al", 0.467, 0.569, 0.8621], ["Ti", 0.4421, 0.3591, 0.0514], ["O", 0.3808, 0.4617, 0.152], ["Al", 0.7333, 0.7131, 0.2256], ["O", 0.5303, 0.7991, 0.7153], ["O", 0.7234, 0.7757, 0.0838], ["Al", 0.4906, 0.1484, 0.573], ["Al", 0.8047, 0.994, 0.734], ["Al", 0.0962, 0.4997, 0.9531], ["O", 0.4126, 0.8044, 0.1529], ["O", 0.2694, 0.7563, 0.9808], ["Ti", 0.3029, 0.3561, 0.8039], ["O", 0.7297, 0.3442, 0.3663], ["Al", 0.9241, 0.7491, 0.4513], ["O", 0.8609, 0.9737, 0.0416], ["O", 0.438, 0.4133, 0.8903], ["O", 0.9456, 0.5958, 0.4999], ["Ti", 0.791, 0.8562, 0.969], ["O", 0.5463, 0.2048, 0.9437], ["Al", 0.9136, 0.2708, 0.0468], ["O", 0.8822, 0.7746, 0.8646], ["O", 0.8167, 0.3601, 0.1632], ["Al", 0.078, 0.9061, 0.7173], ["O", 0.5484, 0.4602, 0.3408], ["O", 0.1787, 0.3907, 0.8822], ["O", 0.719, 0.9556, 0.3703], ["Ti", 0.5625, 0.9558, 0.7481], ["Al", 0.6179, 0.3928, 0.4685], ["Al", 0.3997, 0.4892, 0.3061], ["Al", 0.0854, 0.5219, 0.46], ["O", 0.2767, 0.7541, 0.6767], ["O", 0.3258, 0.591, 0.7998], ["O", 0.3324, 0.1787, 0.5364], ["O", 0.4637, 0.9892, 0.8661], ["Ti", 0.2157, 0.0611, 0.4922], ["O", 0.9511, 0.6318, 0.0977], ["O", 0.3218, 0.0012, 0.0375], ["Al", 0.9597, 0.679, 0.7726], ["Al", 0.9754, 0.0462, 0.1144], ["O", 0.3127, 0.416, 0.4028], ["O", 0.943, 0.1878, 0.1786], ["O", 0.8598, 0.3655, 0.5712], ["O", 0.5849, 0.3329, 0.137], ["Al", 0.8741, 0.0084, 0.3939], ["Al", 0.1746, 0.7721, 0.5413], ["O", 0.0824, 0.5344, 0.307], ["O", 0.1025, 0.9545, 0.1017], ["O", 0.0896, 0.1371, 0.4907], ["O", 0.8102, 0.1487, 0.767], ["O", 0.5966, 0.5884, 0.7748], ["Ti", 0.6001, 0.0464, 0.3108], ["O", 0.5735, 0.1437, 0.7119], ["Al", 0.2236, 0.7198, 0.8318], ["O", 0.5942, 0.7321, 0.291], ["Ti", 0.6484, 0.1873, 0.0857], ["O", 0.3209, 0.8061, 0.4581], ["O", 0.698, 0.9637, 0.628], ["Ti", 0.9844, 0.2669, 0.5533], ["O", 0.9714, 0.4151, 0.0047], ["O", 0.6759, 0.5123, 0.5544], ["O", 0.1849, 0.5592, 0.0709], ["Ti", 0.4538, 0.7773, 0.3278], ["O", 0.754, 0.5297, 0.9583], ["Ti", 0.3471, 0.6604, 0.1013], ["O", 0.6919, 0.3673, 0.7802], ["O", 0.1711, 0.9378, 0.5951], ["Al", 0.7309, 0.5131, 0.8102], ["O", 0.4616, 0.9516, 0.2997], ["Al", 0.3081, 0.5838, 0.6373], ["O", 0.8479, 0.7398, 0.3202], ["O", 0.4442, 0.9888, 0.614], ["O", 0.307, 0.4178, 0.6503], ["O", 0.8548, 0.5656, 0.7283], ["O", 0.0745, 0.795, 0.4165], ["Al", 0.7116, 0.866, 0.5063], ["Al", 0.2043, 0.9012, 0.9976], ["Ti", 0.8442, 0.5128, 0.0817], ["Al", 0.3505, 0.3353, 0.522], ["O", 0.9929, 0.1616, 0.9617], ["Al", 0.4282, 0.9568, 0.1438], ["O", 0.088, 0.622, 0.8488], ["O", 0.0348, 0.7656, 0.663], ["Ti", 0.6723, 0.2223, 0.8189], ["O", 0.7652, 0.2232, 0.982], ["O", 0.714, 0.1505, 0.2318], ["O", 0.3224, 0.1953, 0.8157], ["Ti", 0.398, 0.1207, 0.9354], ["Al", 0.671, 0.4227, 0.2427], ["O", 0.8783, 0.8952, 0.5029], ["O", 0.4638, 0.6221, 0.0052], ["Al", 0.8331, 0.2425, 0.2905], ["O", 0.5077, 0.3147, 0.5464], ["O", 0.5603, 0.1245, 0.4349]]}, "structure_after_r2scan": {"lattice_angstrom": [[11.191, -0.404, 0.003], [-0.404, 11.478, 0.034], [0.003, 0.034, 10.961]], "sites_fractional": [["O", 0.2126, 0.0034, 0.3491], ["O", 0.7569, 0.5664, 0.2186], ["O", 0.1776, 0.6044, 0.5414], ["O", 0.1516, 0.8598, 0.8589], ["O", 0.8716, 0.1885, 0.4282], ["O", 0.5559, 0.8004, 0.4855], ["O", 0.9716, 0.9975, 0.7623], ["Ti", 0.1115, 0.6363, 0.1826], ["O", 0.7515, 0.7386, 0.593], ["O", 0.0663, 0.373, 0.4875], ["O", 0.5562, 0.0557, 0.1205], ["O", 0.1726, 0.7929, 0.1768], ["O", 0.3592, 0.2193, 0.055], ["O", 0.7225, 0.9345, 0.8311], ["Al", 0.9705, 0.1429, 0.8163], ["O", 0.4429, 0.6071, 0.569], ["Ti", 0.6, 0.6604, 0.6103], ["Al", 0.8293, 0.508, 0.5874], ["O", 0.9674, 0.9923, 0.2825], ["O", 0.3478, 0.6294, 0.2701], ["O", 0.0642, 0.2363, 0.7162], ["Ti", 0.4164, 0.8313, 0.5842], ["Ti", 0.1004, 0.9081, 0.276], ["Al", 0.4616, 0.5583, 0.8495], ["Ti", 0.4454, 0.3548, 0.0341], ["O", 0.3878, 0.4631, 0.1327], ["Al", 0.7313, 0.7153, 0.2464], ["O", 0.5226, 0.7955, 0.7145], ["O", 0.7363, 0.7843, 0.1035], ["Al", 0.4848, 0.1452, 0.5721], ["Al", 0.8194, 0.9873, 0.6962], ["Al", 0.11, 0.4973, 0.9444], ["O", 0.432, 0.7933, 0.145], ["O", 0.2853, 0.7512, 0.9753], ["Ti", 0.2189, 0.2944, 0.7668], ["O", 0.7295, 0.3572, 0.3717], ["Al", 0.9151, 0.7568, 0.5003], ["O", 0.8635, 0.9866, 0.0382], ["O", 0.4487, 0.4094, 0.8814], ["O", 0.9336, 0.5928, 0.5007], ["Ti", 0.7979, 0.8595, 0.9721], ["O", 0.55, 0.204, 0.9326], ["Al", 0.9181, 0.2826, 0.0474], ["O", 0.8932, 0.7694, 0.8847], ["O", 0.8249, 0.372, 0.1648], ["Al", 0.0756, 0.8982, 0.727], ["O", 0.544, 0.4584, 0.3325], ["O", 0.1867, 0.3833, 0.8859], ["O", 0.7352, 0.9831, 0.3753], ["Ti", 0.5733, 0.9519, 0.7481], ["Al", 0.6098, 0.399, 0.4658], ["Al", 0.3942, 0.4841, 0.2925], ["Al", 0.0669, 0.5237, 0.4576], ["O", 0.2726, 0.7629, 0.6722], ["O", 0.3223, 0.5928, 0.7919], ["O", 0.3177, 0.1759, 0.5487], ["O", 0.4794, 0.9913, 0.8723], ["Ti", 0.1948, 0.062, 0.5009], ["O", 0.9722, 0.6467, 0.1027], ["O", 0.3242, 0.9837, 0.0447], ["Al", 0.9571, 0.6753, 0.7858], ["Al", 0.9797, 0.0668, 0.113], ["O", 0.3089, 0.4006, 0.3922], ["O", 0.9444, 0.2024, 0.1847], ["O", 0.8613, 0.3626, 0.5993], ["O", 0.5931, 0.3431, 0.1238], ["Al", 0.8978, 0.0364, 0.4189], ["Al", 0.1777, 0.7684, 0.5323], ["O", 0.0748, 0.5395, 0.302], ["O", 0.0983, 0.9713, 0.1037], ["O", 0.0496, 0.1103, 0.5022], ["O", 0.827, 0.1469, 0.7425], ["O", 0.5987, 0.5889, 0.7699], ["Ti", 0.6082, 0.0515, 0.3104], ["O", 0.5801, 0.1414, 0.7043], ["Al", 0.2313, 0.7192, 0.8271], ["O", 0.5817, 0.6964, 0.2905], ["Ti", 0.646, 0.1971, 0.0766], ["O", 0.3193, 0.7969, 0.4479], ["O", 0.6841, 0.9676, 0.6121], ["Ti", 0.9699, 0.2668, 0.5561], ["O", 0.9752, 0.4263, 0.9998], ["O", 0.6758, 0.5182, 0.5512], ["O", 0.1945, 0.5597, 0.0674], ["Ti", 0.4518, 0.7641, 0.3217], ["O", 0.7534, 0.5326, 0.9723], ["Ti", 0.3658, 0.6509, 0.0834], ["O", 0.6924, 0.3678, 0.778], ["O", 0.1684, 0.9335, 0.5977], ["Al", 0.721, 0.5128, 0.8214], ["O", 0.4772, 0.9356, 0.2974], ["Al", 0.3012, 0.5639, 0.6319], ["O", 0.8068, 0.7723, 0.3764], ["O", 0.4404, 0.9851, 0.6099], ["O", 0.2848, 0.4013, 0.6459], ["O", 0.8506, 0.563, 0.7388], ["O", 0.0624, 0.7957, 0.4161], ["Al", 0.7166, 0.8651, 0.49], ["Al", 0.1979, 0.878, 0.0212], ["Ti", 0.8589, 0.5242, 0.0886], ["Al", 0.3483, 0.3297, 0.5189], ["O", 0.0018, 0.1746, 0.9678], ["Al", 0.4428, 0.9441, 0.1376], ["O", 0.0912, 0.6168, 0.8412], ["O", 0.0114, 0.7643, 0.657], ["Ti", 0.6843, 0.2203, 0.8083], ["O", 0.7744, 0.227, 0.9736], ["O", 0.7116, 0.1689, 0.2302], ["O", 0.2952, 0.1652, 0.8176], ["Ti", 0.3907, 0.109, 0.9366], ["Al", 0.6736, 0.4302, 0.2401], ["O", 0.8833, 0.927, 0.5403], ["O", 0.4853, 0.6274, 0.988], ["Al", 0.8313, 0.2609, 0.2917], ["O", 0.5022, 0.3126, 0.5479], ["O", 0.547, 0.1294, 0.4265]]}, "run_times": ["r²SCAN and HSE06 on the channel's crystal in our DFT code (8 atoms): 64 s on 16 vCPUs (AMD EPYC).", "melt, quench and vibrations of the glass with PET-MAD, 6 runs (116 atoms): 2,642 to 3,675 s each on 4 vCPUs (AMD EPYC).", "r²SCAN relaxation of the glass in our DFT code, 6 runs (116 atoms): 158 to 396 s each on 16 vCPUs (AMD EPYC, Intel Xeon).", "levels of the glass in our DFT code, once with HSE06 and twice with dielectric-dependent PBE0, 6 runs (116 atoms): 231 to 496 s each on 16 vCPUs (AMD EPYC, Intel Xeon).", "melt and quench of the insulator on the channel with PET-MAD, 10 runs (270 atoms): 803 to 1,779 s each on 16 vCPUs (AMD EPYC, Intel Xeon).", "r²SCAN relaxation of the stack in our DFT code, 10 runs (270 atoms): 273 to 785 s each on 16 vCPUs (AMD EPYC, Intel Xeon)."]}